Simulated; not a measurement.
{"formula": "Ti4O7", "space_group": "P1", "property": "the gap and the moments in a hybrid functional", "method": {"name": "a hybrid functional, starting from the crystal as relaxed in r²SCAN+U (U = 1.4 eV on Ti)", "program": "dft", "settings": {"hybrid": "PBE0"}, "run_in": "PBE0", "as_run": ["The DFT code calculated the crystal as relaxed in r²SCAN+U, with no atom moved and in its magnetic order, in PBE0, which has 25% exact exchange at every range, with the rest of exchange and correlation from PBE."], "in_general": "Bands and any moments are made self-consistent in the hybrid from the ground state's magnetic order, with atoms held and without spin–orbit coupling. The less a crystal screens, the more exact exchange it needs. In our tests against 125 nonmagnetic solids' measured gaps, HSE06 was mostly nearer where PBE0 gave under 5 eV, which averaged 0.5 too wide. PBE0 was nearer above. Beyond 6.5 eV both fell short. The DFT code gives the levels and the moments, and our own scripts find the band edges among them."}, "notes": ["The DFT code calculated the crystal as relaxed in r²SCAN+U, with no atom moved and in its magnetic order, in PBE0, which has 25% exact exchange at every range, with the rest of exchange and correlation from PBE."], "values": {"band_gap_by_PBE0_in_eV": 1.97}, "structure": {"cell": {"a": 5.651, "b": 6.948, "c": 7.138, "alpha": 63.92, "beta": 71.25, "gamma": 75.47}, "sites": [["Ti", "1a", 0, 0, 0], ["Ti", "1a", 0.0019, 0.9982, 0.5052], ["Ti", "1a", 0.4323, 0.7323, 0.3201], ["Ti", "1a", 0.4498, 0.7482, 0.8139], ["Ti", "1a", 0.5157, 0.2787, 0.6556], ["Ti", "1a", 0.5365, 0.2651, 0.1543], ["Ti", "1a", 0.8978, 0.4734, 0.6713], ["Ti", "1a", 0.9143, 0.467, 0.1715], ["O", "1a", 0.0903, 0.701, 0.4903], ["O", "1a", 0.1259, 0.8873, 0.7602], ["O", "1a", 0.176, 0.2583, 0.7915], ["O", "1a", 0.2561, 0.4642, 0.0498], ["O", "1a", 0.3323, 0.8284, 0.0657], ["O", "1a", 0.3738, 0.0242, 0.3201], ["O", "1a", 0.5115, 0.4273, 0.3369], ["O", "1a", 0.5412, 0.5962, 0.6147], ["O", "1a", 0.6303, 0.9782, 0.6531], ["O", "1a", 0.6876, 0.2038, 0.8976], ["O", "1a", 0.7431, 0.5399, 0.9384], ["O", "1a", 0.802, 0.7434, 0.1792], ["O", "1a", 0.8828, 0.1532, 0.2176], ["O", "1a", 0.9146, 0.3208, 0.4752]], "relaxed_in": "r²SCAN+U (U = 1.4 eV on Ti)", "starting_structure": "a measured one from the Crystallography Open Database"}, "notes_on_the_results": {"notes": ["Band gap (PBE0): 1.97 eV, indirect. The least direct gap is 1.99 eV. That is in the zone of the magnetic cell, which is twice as large as the crystal's primitive cell and folds its bands. r²SCAN+U's own gap is 0.64 eV, and its least direct gap is 0.66 eV.", "Moments in PBE0: Ti7 0.54 (0.51 before), Ti5 0.58 (0.56 before), Ti1 0.63 (0.61 before), Ti2 0.62 (0.60 before) μB, with a net moment of 0.00 μB per formula unit."]}, "run_times": {"this_calculation": ["PBE0 single point (44 atoms, 18 k-points, spin-polarised): 61 min on 16 vCPUs (Intel Xeon).", "PBE0 single point with band energies (44 atoms, 18 k-points, bands at 8 k-points, spin-polarised): 44 min on 32 vCPUs (Intel Xeon).", "Together these used 40 vCPU-hours."]}}